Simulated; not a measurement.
{"formula": "MoPd4Cu", "space_group": "Pmmm", "property": "Bader charges", "method": {"name": "r²SCAN, with Bader's analysis of the density", "program": "our DFT code", "known_error": "In our tests on over 100 crystals, our DFT code's and VASP's mean charges of an element differed by 0.01 e in the median, and by about 0.3 e at most, in perchlorates, where our DFT code's match a calculation with all the electrons."}, "notes": ["Sites are numbered by element in the order of the structure's list, and are given only where an element's atoms differ by 0.05 e or more.", "A Bader charge is not an oxidation state: in a salt it's usually smaller, and in an alloy it also counts how the atoms share the space.", "Our own script averages the atoms' charges, and gives any maximum of the density on a bond between two like atoms of a non-metal or metalloid to those atoms.", "Electrons between the atoms, as in an electride, count as an atom's unless the density has a maximum there."], "values": {"mean_charges_e": {"Mo": 0.91, "Pd": -0.29, "Cu": 0.25}, "charges_of_unlike_sites_e": {"Pd1": -0.24, "Pd2": -0.34}, "mean_basin_volumes_Å3": {"Mo": 13.4, "Pd": 15.3, "Cu": 11.7}}, "structure": {"cell": {"a": 2.738, "b": 3.916, "c": 8.063}, "sites": [["Mo", "1a", 0, 0, 0], ["Pd", "2q", 0, 0, 0.3345], ["Pd", "2t", 0.5, 0.5, 0.167], ["Cu", "1h", 0.5, 0.5, 0.5]], "relaxed_in": "r²SCAN", "starting_structure": "a calculated one from the Alexandria database"}, "ground_state": {"method": "r²SCAN", "program": "our DFT code", "energy_above_hull_meV_per_atom": 22, "magnetic_order": "none"}, "run_times": {"this_property": ["Our DFT code, r²SCAN single point with Bader charges (6 atoms, 1,050 k-points): 29 s on 4 vCPUs (AMD EPYC)."]}}